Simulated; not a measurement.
{"step": "Mo(cyclo[CCHCHCHCH])CpCl2* → MoCpCl2* + cyclo[CCHCHCHCH]*", "abbreviations": {"Cp": "cyclopentadienyl, C5H5"}, "face": "Mo(110)", "about": "Part of a network of reactions for the thermal atomic layer deposition of Mo on itself. The slab was cut from the crystal at rev-vdW-DF2's lattice (a = 3.149 Å), and is 6.7 Å thick, with its lowest 50% of atoms held. In rev-vdW-DF2's tests of this slab with Cl, CO and an adatom, a finer k-mesh than the energies' moved an energy of adsorption by up to 0.03 eV (1.5%), a wider cell (where the site was the same) by 0.02 eV (0.8%), and more held layers by 0.02 eV (0.9%), where the percentages are of those energies' mean size. ", "method": "Plane-wave PAW DFT in our DFT code. rev-vdW-DF2 made the structures and vibrations, from starts that learned potentials proposed, and r²SCAN+rVV10, optB88-vdW and RPBE are single points on those structures. optB88-vdW is close kin to rev-vdW-DF2, so their agreement shows little, and RPBE has no dispersion, so it binds large fragments too weakly. A star marks what is adsorbed. Each fragment is alone in its cell on a clean face, where a film that grows is crowded and rough. Energies are electronic, with no zero-point energy unless they say so. The slab is Mo100, with its lowest 50 atoms held, in a cell of 1.75 nm² by 22.5 Å, with a dipole correction. Its k-mesh is 2×2 shifted for structures and 3×3 for energies, which are extrapolated from a Gaussian smearing of 0.2 eV. Each energy had a search for lower electronic states. rev-vdW-DF2's also tested for a magnet, and the other methods have spin only where it found one. Wavenumbers are with the slab held still, so by the reduced mass the stretch of a bond to one of its atoms is too low, by up to about half where that atom is much the lighter. Reactants and products are each at their lowest found, and apart, from runs that aren't among those timed here. Atoms count as bonded within 1.22 times the sum of their covalent radii plus 0.1 Å, and hollows of different stacking aren't told apart.", "search": "The learned potential PET-MAD began 32 scans, and refined the lowest, which it also tried at 24 other places. Another learned potential climbed from 32 copies of the lowest tops. DFT tried 2 of the lowest paths, and a lower one may exist. Moves between sites and conformers are taken to be faster than the step. One calculator jumped between all these structures, which is the likely cause of any warning on its trajectory's energy.", "known_errors": ["Against 15 barriers of small molecules on Ru, Rh, Ir and NiAl, derived from measurements (three are those of functionals that match molecular beams, one of them RPBE), the mean absolute error was 0.41 eV (46% of the mean size) in rev-vdW-DF2, 0.50 (55%) in r²SCAN+rVV10, 0.35 (39%) in optB88-vdW and 0.16 (18%) in RPBE. On average rev-vdW-DF2 put the 7 from the gas 0.56 eV (77%) too low, the 5 splittings on the surface 0.29 eV (31%) too low and the 3 recombinations 0.28 eV (22%) too high. In rev-vdW-DF2, 29 differences between them of over 0.2 eV (0.87 on average) were 58% off, and 86% had the right sign. So rev-vdW-DF2 missed our pass mark (0.2 eV and 25%, with differences under 50% off and 85% right in sign). RPBE met it. Trends between faces are barely tested. No measured case had a halogen, a precursor or a large ligand, or was on Mo or a silicide.", "In all 26 whole reactions that were checked against tabulated enthalpies (of metal halides, carbonyls and RuO₄), all four methods put the way from the gaseous precursor to the film too far uphill, by a mean 1.6 to 1.9 eV a molecule (47% to 57% of the mean size). Their spread doesn't show this error, and how it's shared among the steps is unknown.", "A random 162 steps were searched again on PET-MAD alone, about three times as hard and from another seed. In rev-vdW-DF2 its top was over 0.1 eV lower (about 14% of a typical barrier) in 24, and that much higher in 11. Only 10 of the lower ones were converged saddles that lead to the products, and those were at most 0.5 eV lower.", "As a test of the program alone, VASP made r²SCAN+rVV10 single points on the same structures for 1099 steps of smaller fragments without spin. Its barriers differed from our DFT code's by a mean 0.004 eV (0.6% of their mean size), and by at most 0.03."], "outcome": "The top is a saddle that was converged on DFT's forces, with a negative curvature along its mode. DFT relaxations from its two sides gave the structures before and after it. Those could stop at 0.05 eV/Å, so either may be a shelf and no true minimum.", "top_above_the_reactants_eV": {"rev-vdW-DF2": 1.0, "r²SCAN+rVV10": 1.01, "optB88-vdW": 1.03, "RPBE": 0.96, "range": "0.07 eV, 7% of their mean size (0.03 eV without RPBE)"}, "reaction_energy_eV": {"rev-vdW-DF2": 0.6, "r²SCAN+rVV10": 0.48, "optB88-vdW": 0.52, "RPBE": 0.11, "range": "0.49 eV, 115% of their mean size (0.12 eV without RPBE)", "signs": "agree"}, "rates": {"about": "By transition-state theory, at kT/h over the highest in free energy of the top and the two sides, with no tunnelling, diffusion or count of equivalent paths. Where two fragments meet, a constant is per site, and is to be multiplied by both coverages. The adsorbate's atoms vibrate harmonically on a rigid slab, with imaginary modes and those under 50 cm⁻¹ raised to that, which understates the entropy of what is loosely bound.", "°C": [200, 300, 400], "forward": {"rev-vdW-DF2_zero_point_change_to_the_top_eV": -0.02, "rev-vdW-DF2_prefactor_over_the_top_at_300_°C_per_s": "5.4e+12", "log10_rate_constant_per_s": {"rev-vdW-DF2": [2.3, 4.1, 5.4], "r²SCAN+rVV10": [2.2, 4.1, 5.4], "optB88-vdW": [2.0, 3.9, 5.2], "RPBE": [2.7, 4.5, 5.7], "range": [0.7, 0.6, 0.5], "range_without_RPBE": [0.3, 0.2, 0.2]}}, "backward": {"rev-vdW-DF2_zero_point_change_to_the_top_eV": -0.1, "rev-vdW-DF2_prefactor_over_the_top_at_300_°C_per_s": "3.4e+11", "log10_rate_constant_per_s": {"rev-vdW-DF2": [8.3, 8.9, 9.3], "r²SCAN+rVV10": [7.0, 7.8, 8.4], "optB88-vdW": [7.2, 8.0, 8.5], "RPBE": [3.6, 5.0, 6.0], "range": [4.7, 3.9, 3.3], "range_without_RPBE": [1.3, 1.1, 0.9]}}}, "in_rev-vdW-DF2": {"apart": {"Mo(cyclo[CCHCHCHCH])CpCl2*": "Mo to 4 Mo; C to 3 Mo; C to 1 Mo (×5); C to 2 Mo (×4); Cl to 1 Mo (×2)", "MoCpCl2*": "Mo to 4 Mo; Cl to 3 Mo (×2)", "cyclo[CCHCHCHCH]*": "C to 2 Mo (×3); C to 1 Mo (×2)"}, "along_the_path": {"before": {"eV_against_the_top_on_the_structures_mesh": -0.99, "parting_Mo1–C12_Å": 2.35, "bonded": "Mo to 4 Mo; C to 3 Mo; C to 1 Mo (×5); C to 2 Mo (×4); Cl to 1 Mo (×2)"}, "top": {"eV_against_the_top_on_the_structures_mesh": 0.0, "parting_Mo1–C12_Å": 3.7, "bonded": "Mo to 4 Mo; C to 3 Mo; C to 1 Mo (×7); C to 2 Mo (×2); Cl to 1 Mo (×2)"}, "after": {"eV_against_the_top_on_the_structures_mesh": -0.04, "parting_Mo1–C12_Å": 4.03, "bonded": "Mo to 4 Mo; C to 3 Mo; C to 1 Mo (×6); C to 2 Mo (×3); Cl to 1 Mo (×2)"}}, "at_the_top": {"bonds_to_the_slab_Å": {"Mo1–Mo(s)": [2.44, 2.54, 2.96, 3.04], "C2–Mo(s)": [2.44, 2.46, 2.59], "C4–Mo(s)": [2.31], "C6–Mo(s)": [2.26], "C8–Mo(s)": [2.52, 2.59], "C10–Mo(s)": [2.14], "C12–Mo(s)": [2.2, 2.23], "C13–Mo(s)": [2.27], "C15–Mo(s)": [2.38], "C17–Mo(s)": [2.4], "C19–Mo(s)": [2.28], "Cl21–Mo(s)": [2.57], "Cl22–Mo(s)": [2.56]}, "own_bonds_Å": {"Mo1–C4": 2.31, "C2–C4": 1.52, "C4–C6": 1.5, "C6–C8": 1.46, "C2–C10": 1.48, "C8–C10": 1.46, "C12–C13": 1.48, "C13–C15": 1.45, "C15–C17": 1.42, "C12–C19": 1.47, "C17–C19": 1.43, "Mo1–Cl21": 2.42, "Mo1–Cl22": 2.38}, "bader_charge_e": -2.55, "bader_charges_e": {"Mo1": 0.68, "C2": -0.33, "C4": -0.28, "C6": -0.2, "C8": -0.21, "C10": -0.21, "C12": -0.45, "C13": -0.27, "C15": -0.15, "C17": -0.12, "C19": -0.22, "Cl21": -0.6, "Cl22": -0.59}, "work_function_eV": {"clean": 4.84, "with_it": 4.17}, "d_band_centre_of_the_bonded_atoms_when_clean_eV": -0.2, "largest_move_of_a_slab_atom_Å": 0.3, "wavenumbers_cm-1": "67i 69 85 97 117 133 154 162 163 165 177 202 204 220 270 274 279 316 336 372 376 505 551 576 612 636 693 716 720 754 774 788 790 830 830 857 859 898 914 928 950 966 981 987 1013 1022 1047 1065 1107 1152 1195 1223 1248 1264 1282 1331 1370 2734 2822 2913 2929 3032 3069 3081 3096 3109", "structure_Å": "Mo1 0.00 0.00 2.00; C2 1.37 3.09 1.92; H3 0.42 3.56 2.28; C4 1.60 1.63 2.31; H5 1.14 1.41 3.31; C6 3.09 1.47 2.27; H7 3.58 0.68 2.84; C8 3.67 2.81 2.19; H9 4.68 3.03 2.55; C10 2.62 3.81 2.20; H11 2.68 4.75 2.76; C12 -2.77 -2.45 1.79; C13 -1.55 -3.24 2.04; H14 -0.52 -2.86 2.17; C15 -1.92 -4.58 2.44; H16 -1.22 -5.36 2.74; C17 -3.33 -4.65 2.51; H18 -3.91 -5.51 2.84; C19 -3.86 -3.38 2.14; H20 -4.92 -3.09 2.26; Cl21 1.75 -1.54 2.64; Cl22 -1.88 1.31 2.65; Mo(s) -0.87 -1.30 0.00; Mo(s) -1.85 1.31 0.09; Mo(s) 1.91 -1.40 0.08; Mo(s) 0.95 1.26 0.13; Mo(s) 0.02 3.87 0.01; Mo(s) 2.77 3.81 0.06; Mo(s) 3.74 1.26 0.12; Mo(s) -2.73 -4.04 0.27; Mo(s) -3.58 -1.28 0.06"}}, "notes": ["Whatever has over nine atoms other than H is in a wider cell than the rest. Each energy is taken against its own cell's clean slab."], "doubts": ["Some of these results are doubtful; see the notes after them."], "notes_on_the_results": {"doubts": ["Mo(cyclo[CCHCHCHCH])CpCl2* has a ring that lies on the slab, and holds its Mo by only one carbon, so it's well on the way to splitting."]}, "run_times": ["a search for a fragment's poses with the learned potential PET-MAD (122 atoms): 2,305 s on 16 vCPUs (AMD EPYC).", "a search for a step's saddles with the learned potential PET-MAD (122 atoms): 2,861 s on 16 vCPUs (AMD EPYC).", "rev-vdW-DF2 search for a saddle and its ends in our DFT code, with the learned potential PET-MAD choosing the steps (122 atoms): 2,261 s on 16 vCPUs (AMD EPYC).", "rev-vdW-DF2 relaxation of a slab in our DFT code (100 atoms): 112 s on 16 vCPUs (AMD EPYC).", "rev-vdW-DF2 single point on a slab in our DFT code, with a search for lower electronic states, 3 runs (100 to 122 atoms): 68 to 989 s each on 16 vCPUs (AMD EPYC).", "r²SCAN+rVV10 single point on a slab in our DFT code, with a search for lower electronic states, 2 runs (100 to 122 atoms): 431 to 467 s each on 16 vCPUs (AMD EPYC).", "optB88-vdW single point on a slab in our DFT code, with a search for lower electronic states, 2 runs (100 to 122 atoms): 132 to 147 s each on 16 vCPUs (AMD EPYC).", "RPBE single point on a slab in our DFT code, with a search for lower electronic states, 2 runs (100 to 122 atoms): 85 to 165 s each on 16 vCPUs (AMD EPYC).", "searches for saddles and their ends with a learned potential, and not DFT (122 atoms): 27 s on one shared H100.", "rev-vdW-DF2 force constants of an adsorbate by finite differences in our DFT code, 4 runs (122 atoms): 1,532 to 2,288 s each on 16 vCPUs (AMD EPYC)."]}